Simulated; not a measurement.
{"formula": "MgSiAs2", "space_group": "I-42d", "property": "point defect", "of": {"defect": "Li on Mg's site"}, "method": {"name": "r²SCAN supercell at one k-point, searched from several starting structures in PBEsol, corrected for its size, and set against HSE06's band edges", "program": "VASP 6.6.1, with our DFT code for the band edges and the permittivity, and pydefect 0.10.1 for the correction", "known_error": "Twenty-four acceptors' levels were 0.26 eV from measured ones on average, and mostly too deep; formation energies were 0.5 eV off for Schottky and Frenkel pairs, nearly all in halides, and a like calculation of neutral oxygen vacancies was 0.8 eV off."}, "notes": ["Charges from +1 to −1 were calculated, in a supercell of 48 atoms whose images lie 10.8 Å apart. There, at one k-point, VASP relaxed six defect structures with PBEsol, and then, with r²SCAN, the best at each charge that the defect held. A relaxation stops, often at its first step in the second functional, once it is predicted to gain under 4 meV more in the first or 8 meV in the second, and that gain is counted. One that runs out of steps may have up to 50 meV left. The size correction (after Kumagai and Oba) uses a static permittivity of 10.7 to 11.0 by axis.", "Only the nearest neighbours are listed, so longer bonds may be left out.", "The remaining notes are on the crystal's structure and ground state.", "The gap in r²SCAN is typically 20 to 30% too narrow, by our tests."], "caution": "Some of these results are doubtful; see the notes after them.", "structure": {"cell": {"a": 5.917, "c": 10.686}, "sites": [["Mg", "4a", 0, 0, 0], ["Si", "4b", 0, 0, 0.5], ["As", "8d", 0.2865, 0.25, 0.125]], "relaxed_in": "r²SCAN", "starting_structure": "a calculated one from the Materials Project"}, "values": {"host_band_gap_eV": 1.81, "stable_charges": [0, -1], "transition_levels": [{"charges": "0/-1", "above_valence_band_eV": 0.04, "below_conduction_band_eV": 1.77, "kind": "shallow acceptor"}], "formation_energy_with_fermi_level_at_valence_band_top_eV": {"0": 1.21, "-1": 1.25}, "formation_energy_with_fermi_level_in_mid_gap_eV": 0.34, "growth_for_these_energies": {"favours_the_defect": "most", "chemical_potentials_from_elements_at_0_K_eV": {"Li": -1.25, "Mg": -1.35}, "in_equilibrium_with": ["solid SiAs (structure by analogy)", "solid SiAs₂ from the Materials Project", "solid LiMgAs from the Materials Project"]}}, "ground_state": {"method": "r²SCAN", "program": "our DFT code", "energy_above_hull_meV_per_atom": 0, "magnetic_order": "none"}, "notes_on_the_results": {"notes": ["Aligned by the mean electrostatic potential, HSE06's valence-band top lies 0.22 eV below r²SCAN's, and its conduction-band bottom 0.07 eV above r²SCAN's, whose gap is 1.52 eV with the supercell's settings. Unless it is said below, a deep level stays put while those edges move, so its depth changes by that edge's shift.", "The level (0/−1) is shallow: no deeper state of its hole was found by a search that began in PBEsol, and a hydrogen-like model with a calculated band mass of 0.34 free-electron masses binds it by roughly 0.04 eV.", "At a charge of −1, it has 4 As at 2.52 Å, where Mg had 4 As at 2.62 Å.", "With the Fermi level at the valence-band top, the formation energy is 1.58 eV at a charge of +1. By these runs that charge is never stable, and in a larger cell the defect may not keep it.", "With the Fermi level less than 0.56 eV below the conduction-band bottom its energy is below zero, so it would form until it had pushed the Fermi level back."]}, "run_times": {"this_property": ["Our DFT code, r²SCAN single point (8 atoms, 75 k-points): 7 s on 4 vCPUs (Intel Xeon).", "Our DFT code, HSE06 single point with band energies (8 atoms, 75 k-points, bands at 3 k-points): 53 s on 16 vCPUs (Intel Xeon).", "Our DFT code, r²SCAN single point with band energies (8 atoms, 5×5×5 k-mesh, bands at 4 k-points): 11 s on 4 vCPUs (Intel Xeon).", "Our DFT code, r²SCAN DFPT Γ-point phonons, permittivity and Born charges with their ground state (8 atoms, 75 k-points, 144-point k-mesh for the field's response in a reduced basis): 3.8 min on 16 vCPUs (Intel Xeon).", "pydefect, finite-size charge corrections, 7 runs: 3 s each on 4 vCPUs (AMD EPYC), summing to 21 s.", "Its runs, timed or not, include those on the perfect crystal, and any on an element, but not those behind its hull of competing phases."]}}